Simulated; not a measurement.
{"material": "amorphous SiO₂/largely crystalline HfO₂ with an oxide layer of 75% Th and 25% Mg", "family": "dipole layers between amorphous silica and largely crystalline hafnia", "design": {"dopant": "Th", "codopant": "Mg", "share": 25}, "added_cations_1e14_per_cm2": {"Mg": 1.81, "Th": 5.44}, "method": "Learned potentials made this structure. NEP89 quenched the two films, and PET-MAD relaxed them, and then, with every mass set to 25 u, melted the middle of the stack at 5000 K, held it at 3200 K for 4.5 ps, cooled it to 1400 K in 9 ps and then to 100 K, and relaxed it. r²SCAN in our DFT code at 500 eV (PAW, Γ point, dipole correction) then relaxed it for up to 12 steps, towards 0.12 eV/Å. Atoms tagged 0 stayed where the potentials put them, and those tagged 2 moved as one body. The undoped stacks' and crystalline oxides' values were calculated beforehand in our DFT code, with the same PAW files. A threshold shift is the vacuum step of a blank, which is the same stack with a layer of HfO₂, less this stack's.", "check_against_measurements": {"summary": "This method missed its check against measured shifts twice. At first, against the stack with no layer, only three of La, Al, Y, Mg and Sc had the right sign, where four were asked. The blank was brought in after that, and Ti, Ta, Sr and three lanthanides were tried, the last with Y standing in for them in the melt. Differences between layers were then 0.32 V off (root mean square), where 0.25 was allowed and predicting no change gives 0.44. Against the blank, ten of the 11 shifts were too negative, and two of the three measured as positive weren't reproduced. The most negative shift was about twice the largest reported for it, and for the four new elements with negative measured shifts, differences were no better than predicting none. So the check supports a large change's direction, and not its size. Most measured doses are unknown, and two values are inferred from abstracts. The other elements, and the gap, thickness and energy, are unchecked.", "properties": {"threshold shift": {"bar": "missed, with differences between layers 0.32 V off, where 0.25 was allowed and predicting no change gives 0.44, and two of three measured positive shifts not reproduced", "least_change_taken_as_resolved": "0.75 V"}}}, "limits": "There is no silicon channel, gate metal or fixed charge, and the layer was put at the interface by hand. The potentials have no explicit long-range electrostatics. PET-MAD's energies favour large dipoles more than r²SCAN's do, so it probably exaggerates differences between layers. The slab's free faces can set its gap. The melt's height is fixed by an assumed volume for each oxide, which the added thickness mostly repeats.", "zero_of_the_shifts": "The blank only adds HfO₂ to HfO₂, which should shift nothing, yet its vacuum step lies 0.26 ± 0.05 V from that of the stack with no layer, for an unknown cause. So the zero of these shifts is unsure by about that much, and those from the blank were mostly more negative than the measured ones.", "cells": 126, "threshold_shift_V": {"mean": -0.426, "standard_error": 0.066}, "added_thickness_angstrom": {"mean": 2.753, "standard_error": 0.021}, "slab_gap_r2SCAN_plus_HSE06_opening_eV": {"mean": 5.032, "standard_error": 0.032}, "energy_per_cation_from_crystalline_oxide_eV": {"mean": 0.479, "standard_error": 0.03}, "single_cells_shifts_V": [-0.32, -0.29, -0.0, -0.65, -1.32, 1.18, -0.04, -0.8, -0.45, -0.68, -0.8, -1.21, -1.09, -3.2, -0.68, 0.28, -0.46, -1.74, -0.29, -0.58, -2.07, 1.17, 0.17, -0.06, -0.15, -1.03, 0.15, -0.86, 0.42, -1.98, -1.25, -0.92, -0.25, -0.48, -1.04, -0.92, -0.4, 0.8, 0.5, 0.93, 0.28, -0.74, 0.24, -1.2, 0.5, 0.08, 0.66, -0.51, -0.6, 0.92, -1.86, -0.4, 0.14, 0.18, -0.9, -0.46, -0.46, -0.61, -0.36, -0.42, -1.13, 0.11, -0.97, -0.95, -0.53, -0.66, -1.0, 0.45, -0.23, -1.41, 0.36, -0.08, 0.1, -0.23, -1.32, -1.22, -0.93, -0.75, -0.84, -0.1, 0.39, -0.69, -0.14, -2.18, -0.58, -1.08, 0.64, 0.02, -0.31, 0.77, -0.62, -0.27, 0.36, -0.82, 1.13, -0.73, -0.29, -0.21, -0.46, -0.59, -0.42, -0.4, 0.1, 0.38, -0.9, -1.2, -1.66, -0.38, -0.34, -0.41, -1.46, -1.25, 0.17, 0.76, 0.29, -0.96, -1.74, 0.32, 0.13, 0.02, 0.22, 0.25, -0.05, -0.65, -0.43, -1.13], "report": "Means over 126 cells, each ± its standard error. Of its oxygens, 55% also bind Si and 46% Hf. Its depths have a standard deviation of 2.3 Å.\nTh: effective coordination number 5.7, with Th–O bonds of 2.34 Å. Of its oxygens, 43% also bind Si and 58% Hf. Its depths have a standard deviation of 2.0 Å.\nAgainst the stack with no layer, Si–O–Si bridges change by −3.4 ± 0.2 a cell, and oxygens on just one Si by +6.9 ± 0.3. Against the blank, whose HfO₂ itself opens about two bridges, they change by −1.4 ± 0.2 and +2.8 ± 0.4.\nThickness added to the stack with no layer: +2.75 ± 0.02 Å. The melt was held 2.83 Å taller, by an assumed 39.0 Å³ for each added cation with its oxygen, so this thickness mostly repeats an input.\nGap of the whole slab: 5.03 ± 0.03 eV, against 5.09 in the blank. It is r²SCAN's mean of 4.02 eV, plus the 1.01 eV that HSE06 adds in 4 of the cells.\nIn r²SCAN the highest filled state lies 94% on O, with 27% in the two unmelted outer layers. In r²SCAN the lowest empty state lies 45% on O, 38% on Hf, 13% on Th, with 52% in the two unmelted outer layers. A state's shares are as our DFT code divides it among the atoms, and another division would give other shares.\nEnergy to take in a cation from MgO (space group 225, relaxed in r²SCAN in VASP) and ThO₂ (space group 225, relaxed in r²SCAN in VASP): +0.48 ± 0.03 eV. It includes what the fast quench leaves in the glass.\nr²SCAN's root mean square force on the melted atoms was 0.21 eV/Å before it relaxed them. The largest force left in a cell has a median of 0.10 eV/Å, and is at most 1.33.", "run_times": ["melt and quench of 2 cells with the learned potential PET-MAD, 64 runs (166 atoms): 3,061 to 6,061 s each on 4 vCPUs (AMD EPYC, Intel Xeon).", "r²SCAN relaxation in our DFT code, 127 runs (166 atoms): 162 to 914 s each on 16 vCPUs (AMD EPYC, Intel Xeon).", "HSE06 single point in our DFT code, 4 runs (166 atoms): 492 to 948 s each on 16 vCPUs (AMD EPYC, Intel Xeon)."]}